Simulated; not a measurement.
{"material": "amorphous Ge₃₄Si₂₃Se₄₃", "family": "selector and phase-change alloys", "design": {"base": "Se", "second": "Ge", "second_percent": 34, "third": "Si", "third_percent": 23, "fourth": null, "fourth_percent": 0}, "nominal_atomic_percent": {"Ge": 34.0, "Se": 43.0, "Si": 23.0}, "method": "One cell of this glass, which learned potentials quenched from the melt and DFT then relaxed. One cell's values scatter about the glass's. The melts were cooled under a load, which was chosen to bring six trial glasses near their measured densities. So fast a quench leaves more disorder than a real glass has, and the composition may really crystallise or unmix. VASP then calculated the cells in r²SCAN+rVV10 at one k-point, without spin. A cell counts as relaxed if no force is over 0.15 eV/Å. A learned potential proposes how the ions follow a strain or a field, and directions in which it slides are pinned. That can leave one cell's modulus a fifth too high. The moduli are Voigt's averages, an upper bound. Neighbours are counted within 0.4 Å of the sum of their covalent radii but not across four-membered rings, and their means are over the atoms. The mean bond length averages each kind of bond's median. The formation energy is from the elements' crystals and molecules, whose runs had their own cutoff and k-meshes, with no correction. The electrons' responses are plain r²SCAN's. The spectrum is of independent electrons on a finer mesh, with the empty bands raised by HSE06's shift. Tauc's line is fitted where α is 100,000 to 400,000 per cm. The index is at 1550 nm, from that spectrum alone. The index leaves out the defects' absorption, below the Tauc gap or under 0.25 eV in r²SCAN. A nearly gapless cell's index can be a fifth from the others'.", "check_against_measurements": {"summary": "Against measurements on chalcogenide films and glasses, this method's mean error, and its root-mean-square error in a change, were: density 3% low and 4% (32 cases, and 1 with no value); Young's modulus 14% low and 20% (32 cases); index 7% high and 11% (18 cases); dielectric constant κ 4% high and 24% (8 cases, and 2 with no value); Tauc gap 22% low and 29% (27 cases). Over amorphous materials of all sorts, they were 1% high and 2% for 50 bond lengths, and 1% high and 13% for 53 coordination numbers. Between like materials the Tauc gap did no better than predicting no change. There were too few cases to judge dielectric constant κ. No formation energy or thermal conductivity was compared.", "properties": {"density": {"bar": "met", "least_change_taken_as_resolved": "10%"}, "Young's modulus": {"bar": "missed, with an error in a change of 20%, against a bar of 13% and 44% for predicting no change", "least_change_taken_as_resolved": "22%"}, "refractive index": {"bar": "missed, with an error in a change of 11%, against a bar of 3.5% and 22% for predicting no change", "least_change_taken_as_resolved": "13%"}, "mean bond length": {"bar": "missed, with an error in a change of 2.7% among films, against a bar of 2% and 22% for predicting no change", "least_change_taken_as_resolved": "4%"}, "mean coordination number": {"bar": "missed, with an error in a change of 13% (15% among films), against a bar of 10% and 69% for predicting no change", "least_change_taken_as_resolved": "17%"}}, "failed": {"Tauc gap, between like materials": "an error in a change of 29%, against a bar of 9% and 24% for predicting no change"}}, "atoms_in_the_cell": {"Ge": 34, "Se": 43, "Si": 23}, "density_g_per_cm3": 4.164, "youngs_modulus_gpa": 39.719, "mean_coordination": 3.14, "mean_bond_length_angstrom": 2.395, "formation_energy_ev_per_atom": -0.14, "static_dielectric_constant": 13.286, "refractive_index": 3.258, "tauc_gap_ev": 1.17, "bulk_modulus_gpa": 27.992, "shear_modulus_gpa": 15.718, "electronic_dielectric_constant": 9.782, "hse06_gap_between_levels_at_gamma_ev": 0.95, "failures": [], "structure_from_the_learned_potential": {"cubic_cell_side_angstrom": 13.777, "positions_angstrom": {"Ge": [[13.441, 2.252, 0.881], [12.483, 11.84, 4.912], [2.105, 8.489, 9.176], [9.936, 11.393, 7.997], [1.069, 2.613, 4.34], [7.143, 9.493, 6.51], [6.749, 7.091, 6.009], [5.716, 0.231, 6.449], [10.79, 13.186, 10.716], [3.1, 1.39, 3.529], [1.796, 9.448, 5.176], [2.215, 11.924, 5.276], [2.373, 1.984, 7.753], [10.431, 6.943, 7.021], [7.881, 4.648, 13.594], [0.237, 11.974, 8.845], [2.009, 12.978, 3.061], [9.658, 8.562, 11.999], [1.892, 1.419, 13.694], [3.246, 8.686, 7.011], [8.151, 6.071, 7.702], [12.428, 0.021, 0.552], [13.133, 9.521, 5.347], [0.704, 2.098, 9.832], [4.994, 10.327, 7.573], [8.322, 9.413, 2.539], [4.141, 2.022, 5.797], [10.543, 9.092, 1.577], [4.474, 6.633, 6.712], [11.997, 8.347, 3.517], [13.214, 13.751, 10.488], [12.212, 8.642, 7.478], [1.608, 10.537, 10.593], [13.391, 12.358, 2.517]], "Se": [[10.911, 11.083, 0.19], [13.763, 10.297, 1.265], [10.555, 6.483, 10.507], [7.173, 2.727, 1.374], [8.164, 3.401, 11.391], [10.279, 1.24, 9.194], [7.795, 11.729, 11.799], [0.019, 7.155, 8.585], [12.965, 3.173, 3.041], [8.337, 3.674, 7.536], [3.358, 3.038, 1.632], [8.564, 9.51, 8.465], [0.225, 6.547, 12.173], [10.668, 1.688, 5.163], [3.296, 6.74, 10.378], [7.22, 8.032, 12.71], [7.842, 12.966, 1.569], [10.232, 0.548, 12.976], [10.734, 7.315, 0.103], [5.289, 3.842, 4.815], [5.233, 4.907, 12.961], [5.213, 10.887, 3.095], [12.834, 3.862, 9.663], [13.718, 6.797, 2.855], [0.286, 13.044, 12.661], [11.986, 3.634, 13.333], [11.664, 4.932, 6.379], [6.955, 6.652, 9.687], [3.06, 8.655, 13.313], [0.28, 1.347, 6.427], [6.704, 0.095, 8.641], [1.751, 3.197, 11.846], [3.631, 6.548, 3.061], [12.447, 9.659, 11.053], [7.266, 7.283, 2.244], [4.134, 10.815, 10.268], [5.043, 1.485, 12.234], [7.207, 0.256, 4.623], [1.488, 4.599, 5.653], [3.157, 13.593, 8.57], [8.816, 4.36, 3.836], [3.856, 12.383, 13.57], [4.894, 3.611, 9.267]], "Si": [[4.024, 12.379, 6.783], [6.595, 10.146, 13.027], [2.156, 9.589, 1.446], [9.814, 3.739, 5.808], [9.089, 12.411, 13.549], [8.898, 13.633, 8.078], [13.476, 4.34, 11.785], [9.16, 0.075, 5.761], [8.173, 6.529, 4.169], [8.885, 9.884, 4.826], [4.354, 10.398, 12.508], [12.044, 10.558, 8.932], [3.555, 5.316, 5.006], [0.298, 12.746, 6.485], [10.172, 11.73, 5.545], [5.262, 2.837, 0.304], [12.576, 7.396, 10.611], [5.952, 3.39, 11.295], [6.855, 10.904, 1.497], [10.004, 7.803, 4.844], [4.895, 5.917, 8.972], [1.877, 8.028, 3.186], [3.401, 11.506, 1.834]]}}, "structure_relaxed_by_dft": {"cubic_cell_side_angstrom": 13.744, "positions_angstrom": {"Ge": [[13.522, 2.297, 0.979], [12.396, 11.785, 4.921], [2.057, 8.286, 9.159], [9.849, 11.312, 8.039], [1.048, 2.503, 4.328], [7.127, 9.321, 6.622], [6.691, 6.96, 5.947], [5.608, 0.256, 6.563], [10.918, 13.172, 10.691], [3.055, 1.442, 3.314], [1.74, 9.384, 5.218], [2.213, 11.818, 5.322], [2.305, 1.875, 7.739], [10.361, 6.861, 7.01], [8.039, 4.583, 13.317], [0.226, 11.867, 8.792], [1.985, 12.945, 3.18], [9.844, 8.579, 12.042], [2.217, 1.858, 0.416], [3.203, 8.579, 7.03], [8.107, 5.944, 7.646], [12.612, 0.031, 0.521], [13.051, 9.463, 5.379], [0.712, 2.07, 9.815], [4.926, 10.219, 7.647], [8.228, 9.41, 2.559], [3.957, 1.886, 5.712], [10.501, 9.089, 1.66], [4.421, 6.522, 6.694], [11.943, 8.289, 3.552], [13.34, 13.633, 10.483], [12.119, 8.564, 7.483], [1.535, 10.35, 10.48], [13.402, 12.254, 2.522]], "Se": [[10.857, 10.987, 0.119], [13.723, 10.184, 1.252], [10.568, 6.424, 10.568], [6.773, 3.277, 1.406], [8.244, 3.095, 11.224], [10.406, 1.153, 9.064], [7.806, 11.962, 11.79], [13.729, 7.027, 8.534], [12.83, 3.047, 3.132], [8.273, 3.555, 7.467], [3.007, 4.132, 0.92], [8.512, 9.408, 8.59], [0.318, 6.531, 12.162], [10.551, 1.585, 5.11], [3.225, 6.526, 10.329], [7.355, 8.24, 12.599], [7.939, 13.039, 1.635], [10.426, 0.606, 13.007], [10.771, 7.296, 0.204], [5.162, 3.726, 4.74], [5.64, 5.228, 12.41], [5.202, 10.982, 3.067], [12.769, 3.792, 9.709], [13.684, 6.757, 2.884], [0.446, 12.929, 12.633], [12.102, 3.734, 13.44], [11.605, 4.869, 6.354], [6.918, 6.58, 9.621], [3.133, 8.621, 13.31], [0.168, 1.305, 6.47], [6.667, 0.182, 8.737], [1.782, 3.073, 11.769], [3.661, 6.617, 3.161], [12.512, 9.609, 11.044], [7.26, 7.237, 2.147], [4.081, 10.746, 10.181], [4.941, 1.721, 12.318], [7.057, 0.033, 4.703], [1.425, 4.531, 5.645], [3.03, 13.478, 8.682], [8.792, 4.294, 3.769], [3.834, 12.379, 13.507], [4.95, 3.494, 9.069]], "Si": [[3.982, 12.306, 6.896], [6.671, 10.311, 12.957], [2.18, 9.56, 1.449], [9.763, 3.662, 5.755], [9.167, 12.486, 13.562], [8.837, 13.568, 8.119], [13.552, 4.308, 11.791], [9.037, 0.016, 5.794], [8.111, 6.457, 4.084], [8.768, 9.826, 4.873], [4.4, 10.395, 12.476], [11.972, 10.494, 8.912], [3.479, 5.229, 4.987], [0.27, 12.697, 6.46], [10.091, 11.659, 5.574], [5.004, 3.489, 0.086], [12.593, 7.313, 10.611], [6.044, 3.322, 11.099], [6.86, 11.009, 1.487], [9.907, 7.736, 4.837], [4.871, 5.793, 8.92], [1.867, 8.027, 3.207], [3.344, 11.529, 1.824]]}}, "run_times": ["melt and quench on a learned NEP in LAMMPS, and an anneal on PET-MAD-S 1.6, 6 runs (100 atoms): 1,174 to 1,464 s each on 4 vCPUs (AMD EPYC).", "r²SCAN+rVV10 relaxation in VASP, 6 runs (100 atoms): 364 to 1,359 s each on 16 vCPUs (AMD EPYC, Intel Xeon).", "r²SCAN response to a field in VASP, 3 runs (100 atoms): 973 to 4,907 s each on 16 vCPUs (AMD EPYC, Intel Xeon).", "r²SCAN+rVV10 force constants in VASP, 3 runs (100 atoms): 519 to 709 s each on 16 vCPUs (AMD EPYC).", "r²SCAN+rVV10 elastic constants in VASP, 6 runs (100 atoms): 682 to 942 s each on 16 vCPUs (AMD EPYC, Intel Xeon).", "HSE06 levels in VASP, 4 runs (100 atoms): 114 to 187 s each on 16 vCPUs (AMD EPYC, Intel Xeon).", "r²SCAN optical spectrum in VASP, 4 runs (100 atoms): 307 to 942 s each on 16 vCPUs (Intel Xeon).", "r²SCAN response to a field in VASP, with no result: 48 s on 16 vCPUs (Intel Xeon)."]}